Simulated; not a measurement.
{"formula": "PtTe", "space_group": "R-3m", "property": "core-level binding energy in X-ray photoemission", "of": {"line": "Pt 4f7/2"}, "method": {"name": "HSE06 without the valence electrons' spin–orbit coupling, with a core electron lifted to the Fermi level on one atom in a supercell of 48 atoms, and the valence electrons relaxed (ΔSCF)", "program": "dft", "known_error": "In our tests without moments, this calculation in HSE06 put 15 measured lines of elements past Ti too low by 0.4 to 2.8 eV, so only differences between one element's crystals should be set against measurements."}, "notes": ["The energies are the calculation's own, with no measured line to set their scale. In the supercell, the DFT code's search for a lower state of the electrons was off. Satellites, vibrations and surfaces are left out."], "caution": "The crystal's structure or ground state is in some doubt; see the notes after the results.", "values": {"binding_energy_from_the_fermi_level_eV": 70.54, "counted_from": "the Fermi level"}, "structure": {"cell": {"a": 3.964, "c": 20.212}, "sites": [["Pt", "6c", 0, 0, 0.1301], ["Te", "6c", 0, 0, 0.4024]], "relaxed_in": "r²SCAN+rVV10", "starting_structure": "a measured one from the Crystallography Open Database"}, "ground_state": {"method": "r²SCAN+rVV10", "program": "dft", "energy_above_hull_meV_per_atom": 0, "magnetic_order": "none"}, "notes_on_the_results": {"notes": ["The same calculation in plain r²SCAN gives 71.64 eV. Part of that difference is the core's own, and alike in all of the element's crystals.", "The remaining notes are on the crystal's structure and ground state.", "Learned potentials relaxed some other structures of this formula and put them higher, and DFT didn't calculate them, so one may still be lower."]}, "run_times": {"this_property": ["HSE06 single point (4 atoms, 324 k-points): 2.2 min on 16 vCPUs (AMD EPYC).", "HSE06 ΔSCF core-level binding energy from a ground state and a spin-polarised core-hole run (48 atoms, 3×3×3 k-mesh): 96 min on 32 vCPUs (AMD EPYC).", "r²SCAN+rVV10 single point (4 atoms, 324 k-points): 8 s on 4 vCPUs (AMD EPYC).", "r²SCAN single point (4 atoms, 324 k-points): 7 s on 4 vCPUs (AMD EPYC).", "r²SCAN ΔSCF core-level binding energy from a ground state and a spin-polarised core-hole run (48 atoms, 3×3×3 k-mesh): 8.3 min on 16 vCPUs (AMD EPYC).", "Together these used 54 vCPU-hours."]}}